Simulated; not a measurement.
{"material": "amorphous SiO₂/largely crystalline HfO₂ with an oxide layer of 50% Ac and 50% Zr", "family": "dipole layers between amorphous silica and largely crystalline hafnia", "design": {"dopant": "Zr", "codopant": "Ac", "share": 50}, "added_cations_1e14_per_cm2": {"Ac": 3.63, "Zr": 3.63}, "method": "Learned potentials made this structure. NEP89 quenched the two films, and PET-MAD relaxed them, and then, with every mass set to 25 u, melted the middle of the stack at 5000 K, held it at 3200 K for 4.5 ps, cooled it to 1400 K in 9 ps and then to 100 K, and relaxed it. r²SCAN at 500 eV (PAW, Γ point, dipole correction) then relaxed it for up to 12 steps, towards 0.12 eV/Å. Atoms tagged 0 stayed where the potentials put them, and those tagged 2 moved as one body. The undoped stacks' and crystalline oxides' values were calculated beforehand in the DFT code, with the same PAW files. A threshold shift is the vacuum step of a blank, which is the same stack with a layer of HfO₂, less this stack's.", "check_against_measurements": "This method missed its check: for six elements, differences between mean shifts were 0.32 V off, where 0.25 was allowed and predicting no change gives 0.44. That supports a large change's direction, and not its size. The other quantities are unchecked. No measured shift was compared for Ac. No measured shift was compared for Zr.", "limits": "There is no silicon channel, gate metal or fixed charge, and the layer was put at the interface by hand. The potentials have no explicit long-range electrostatics. PET-MAD's energies favour large dipoles more than r²SCAN's do, so it probably exaggerates differences between layers. The slab's free faces can set its gap. The melt's height is fixed by an assumed volume for each oxide, which the added thickness mostly repeats.", "note": "This is one small glass. Its step scatters from glass to glass by 0.6 to 1.2 V, depending on the layer, so only the mean of many is a prediction. A state's shares are as the DFT code divides it among the atoms, and another division would give other shares.", "zero_of_the_shifts": "The blank only adds HfO₂ to HfO₂, which should shift nothing, yet its vacuum step lies 0.26 ± 0.05 V from that of the stack with no layer, for an unknown cause. So the zero of these shifts is unsure by about that much, and those from the blank were mostly more negative than the measured ones.", "threshold_shift_of_all_cells_V": {"mean": -0.488, "standard_error": 0.071, "cells": 126, "mean_from_the_stack_with_no_layer": -0.225}, "r2SCAN": {"vacuum_step_hafnia_less_silica_eV": -1.263, "slab_gap_eV": 4.113, "highest_filled_state_shares": {"O": 0.95, "Si": 0.0, "Hf": 0.05, "Zr": 0.0, "Ac": 0.0}, "lowest_empty_state_shares": {"O": 0.41, "Si": 0.0, "Hf": 0.38, "Zr": 0.17, "Ac": 0.03}, "threshold_shift_V": -0.132, "largest_force_left_eV_per_angstrom": 0.136, "dopants": {"Ac": {"effective_coordination_number": 6.09, "oxygen_bond_angstrom": 2.523, "share_of_its_oxygens_on_Si": 0.33, "share_of_its_oxygens_on_Hf": 0.62}, "Zr": {"effective_coordination_number": 4.95, "oxygen_bond_angstrom": 2.063, "share_of_its_oxygens_on_Si": 0.32, "share_of_its_oxygens_on_Hf": 0.53}}, "Si_O_Si_bridges": 43, "oxygens_on_one_Si": 10, "O_O_bonds": 0}, "structure_from_the_learned_potentials": {"cell_angstrom": [10.5, 10.5, 29.0], "elements": "O O Si O Si O O O O O Si Si O O O O O O O Si O O Si O O O O O Si O O O O Si O Si O Si O O Si O O O Si O O O Si O Si Si Si Si Si O O O O O O O O O Si Si Si Si O Si O Si O O O Hf O O O O O O O Hf Hf O O O O O Hf Hf O O O O O O Hf Hf O O Hf O Hf O O Hf Hf O Hf Hf O O Hf O Hf O O Hf O O O O O O Hf O Hf O O Hf O O O Hf O Hf Hf O O Hf Hf O O Zr Zr Ac Ac O O O O Ac O O O O O O Zr O O Ac O Zr", "tags": "1110110010000111110001001100101010111010100110110100000000110000011111112122121211122221112122111121111112211221122212222121222211221112112221121111111111111111111111", "positions_angstrom": [[0.882, 3.702, 11.868], [10.386, 3.903, 9.275], [1.194, 0.733, 9.016], [2.556, 7.418, 8.508], [1.226, 0.582, 13.394], [3.184, 3.412, 15.019], [2.048, 0.667, 7.68], [3.734, 3.728, 5.747], [1.312, 9.691, 9.601], [0.396, 8.59, 7.463], [4.088, 7.032, 8.157], [5.14, 9.681, 6.628], [4.251, 5.845, 7.07], [10.426, 0.839, 12.444], [3.728, 8.606, 15.536], [6.675, 6.567, 11.183], [0.344, 7.217, 9.757], [9.088, 5.714, 11.111], [7.866, 5.01, 7.358], [4.957, 4.532, 6.431], [5.914, 10.472, 7.83], [8.184, 0.019, 9.102], [1.022, 4.642, 8.321], [4.654, 8.32, 7.367], [5.931, 4.7, 14.454], [6.599, 8.998, 10.181], [7.579, 8.41, 7.659], [7.849, 2.363, 8.097], [8.928, 1.299, 12.067], [9.134, 9.117, 5.586], [8.268, 2.114, 13.321], [1.551, 3.405, 7.409], [7.163, 4.355, 9.714], [1.189, 8.236, 8.811], [7.838, 0.075, 11.987], [10.021, 7.088, 11.15], [9.012, 8.363, 11.16], [7.139, 3.821, 8.177], [4.399, 7.906, 12.066], [9.204, 5.132, 5.215], [1.126, 3.455, 10.339], [6.347, 9.361, 5.553], [3.873, 10.435, 5.955], [2.096, 4.636, 9.585], [7.587, 9.002, 11.519], [7.524, 7.031, 5.472], [4.631, 5.324, 12.008], [10.247, 1.195, 8.476], [2.306, 0.413, 6.097], [1.632, 1.901, 10.064], [7.704, 5.474, 5.809], [7.001, 9.549, 8.653], [0.225, 5.644, 5.602], [2.143, 3.384, 5.867], [7.676, 8.526, 6.033], [5.615, 3.677, 7.648], [6.231, 4.824, 5.403], [2.024, 1.841, 5.364], [4.707, 6.689, 9.606], [8.887, 2.028, 10.625], [0.423, 7.21, 5.146], [0.58, 5.734, 7.196], [1.295, 9.807, 5.431], [1.266, 4.502, 5.038], [0.193, 8.676, 5.871], [5.039, 6.707, 11.191], [7.567, 5.218, 11.002], [8.801, 1.49, 9.072], [7.083, 4.264, 12.282], [5.544, 4.341, 12.913], [4.794, 2.887, 12.878], [3.664, 2.318, 13.916], [9.12, 6.912, 22.127], [7.335, 2.416, 15.961], [7.371, 9.664, 23.901], [5.623, 8.375, 23.521], [3.977, 6.303, 20.268], [2.125, 4.392, 21.938], [2.372, 6.944, 17.891], [3.874, 1.982, 23.96], [9.818, 4.928, 17.998], [6.502, 7.749, 15.695], [0.217, 7.942, 19.144], [9.127, 3.133, 23.526], [0.372, 0.548, 22.427], [5.628, 4.383, 21.941], [0.376, 1.982, 23.954], [0.88, 8.462, 16.284], [0.501, 5.712, 20.33], [5.654, 1.918, 18.112], [9.121, 8.376, 23.52], [7.801, 1.437, 17.91], [3.868, 9.666, 23.895], [7.372, 7.224, 23.948], [8.902, 9.917, 17.984], [1.223, 10.434, 17.809], [0.279, 0.3, 20.287], [8.054, 3.114, 19.088], [7.372, 5.793, 22.421], [10.284, 10.271, 16.317], [9.697, 1.665, 17.126], [0.504, 2.861, 19.36], [5.906, 7.209, 19.879], [7.736, 8.188, 19.546], [2.154, 7.241, 19.894], [3.87, 7.226, 23.947], [3.872, 4.421, 23.893], [9.426, 9.272, 19.825], [0.242, 6.745, 17.315], [0.368, 9.667, 23.892], [3.871, 5.795, 22.421], [0.354, 3.431, 17.023], [7.133, 0.525, 19.791], [7.376, 1.98, 23.962], [3.873, 0.548, 22.433], [0.374, 4.422, 23.889], [1.787, 1.196, 19.264], [5.626, 9.634, 21.943], [2.123, 6.914, 22.123], [5.627, 3.13, 23.528], [2.125, 1.662, 22.139], [6.69, 10.361, 16.937], [5.622, 6.908, 22.131], [5.416, 8.758, 18.595], [2.12, 9.638, 21.937], [9.125, 4.387, 21.938], [2.125, 3.134, 23.523], [5.626, 1.659, 22.146], [7.262, 8.494, 17.496], [9.933, 3.503, 15.216], [9.123, 1.662, 22.142], [7.374, 0.545, 22.434], [2.117, 2.455, 17.514], [2.876, 8.984, 19.39], [3.757, 0.353, 17.593], [2.121, 8.378, 23.517], [2.449, 1.639, 13.115], [5.178, 0.192, 19.13], [0.372, 5.797, 22.416], [7.377, 4.42, 23.896], [9.116, 9.637, 21.941], [9.664, 4.191, 19.865], [3.969, 2.273, 16.752], [0.373, 7.226, 23.943], [7.243, 5.719, 20.378], [2.686, 9.055, 17.319], [8.144, 7.56, 14.64], [4.392, 5.978, 16.132], [0.902, 5.048, 13.73], [3.695, 1.034, 20.214], [1.814, 9.605, 13.161], [2.846, 6.406, 14.156], [4.453, 1.276, 14.921], [6.722, 0.292, 14.551], [7.142, 8.467, 13.018], [8.802, 9.537, 15.09], [8.727, 5.698, 14.293], [4.418, 4.062, 17.455], [0.809, 0.745, 14.95], [8.892, 7.372, 16.712], [3.13, 8.218, 13.629], [0.422, 7.014, 12.463], [1.118, 5.242, 16.282], [5.8, 3.975, 19.426], [5.99, 6.311, 18.145], [8.062, 3.708, 14.587]]}, "structure_after_r2SCAN": {"cell_angstrom": [10.5, 10.5, 29.0], "elements": "O O Si O Si O O O O O Si Si O O O O O O O Si O O Si O O O O O Si O O O O Si O Si O Si O O Si O O O Si O O O Si O Si Si Si Si Si O O O O O O O O O Si Si Si Si O Si O Si O O O Hf O O O O O O O Hf Hf O O O O O Hf Hf O O O O O O Hf Hf O O Hf O Hf O O Hf Hf O Hf Hf O O Hf O Hf O O Hf O O O O O O Hf O Hf O O Hf O O O Hf O Hf Hf O O Hf Hf O O Zr Zr Ac Ac O O O O Ac O O O O O O Zr O O Ac O Zr", "tags": "1110110010000111110001001100101010111010100110110100000000110000011111112122121211122221112122111121111112211221122212222121222211221112112221121111111111111111111111", "positions_angstrom": [[0.919, 3.629, 11.827], [10.407, 3.895, 9.28], [1.209, 0.725, 9.026], [2.556, 7.418, 8.508], [1.028, 0.448, 13.257], [2.831, 3.238, 14.796], [2.048, 0.667, 7.68], [3.734, 3.728, 5.747], [1.328, 9.681, 9.6], [0.396, 8.59, 7.463], [4.088, 7.032, 8.157], [5.14, 9.681, 6.628], [4.251, 5.845, 7.07], [10.231, 0.822, 12.352], [3.099, 8.298, 15.215], [6.602, 6.502, 11.24], [0.283, 7.229, 9.73], [9.066, 5.675, 11.2], [7.866, 5.01, 7.358], [4.957, 4.532, 6.431], [5.914, 10.472, 7.83], [8.183, 0.006, 9.108], [1.022, 4.642, 8.321], [4.654, 8.32, 7.367], [5.654, 4.587, 14.3], [6.576, 8.909, 10.115], [7.579, 8.41, 7.659], [7.849, 2.363, 8.097], [8.73, 1.253, 12.019], [9.134, 9.117, 5.586], [8.006, 1.996, 13.268], [1.551, 3.405, 7.409], [7.174, 4.377, 9.698], [1.189, 8.236, 8.811], [7.703, -0.002, 11.867], [10.02, 7.05, 11.153], [8.964, 8.275, 11.293], [7.139, 3.821, 8.177], [4.133, 7.714, 11.944], [9.204, 5.132, 5.215], [1.184, 3.441, 10.307], [6.347, 9.361, 5.553], [3.873, 10.435, 5.955], [2.118, 4.654, 9.556], [7.496, 8.91, 11.486], [7.524, 7.031, 5.472], [4.528, 5.146, 11.77], [10.244, 1.19, 8.542], [2.306, 0.413, 6.097], [1.709, 1.906, 10.012], [7.704, 5.474, 5.809], [7.001, 9.549, 8.653], [0.225, 5.644, 5.602], [2.143, 3.384, 5.867], [7.676, 8.526, 6.033], [5.615, 3.677, 7.648], [6.231, 4.824, 5.403], [2.024, 1.841, 5.364], [4.772, 6.639, 9.535], [8.732, 2.059, 10.617], [0.423, 7.21, 5.146], [0.58, 5.734, 7.196], [1.295, 9.807, 5.431], [1.266, 4.502, 5.038], [0.193, 8.676, 5.871], [4.954, 6.591, 11.133], [7.526, 5.172, 11.037], [8.778, 1.489, 9.087], [6.952, 4.143, 12.221], [5.359, 4.193, 12.757], [4.608, 2.741, 12.716], [3.42, 2.186, 13.713], [8.631, 6.764, 21.902], [6.947, 2.354, 15.849], [6.881, 9.517, 23.675], [5.134, 8.228, 23.296], [3.519, 6.164, 20.079], [1.636, 4.244, 21.712], [1.934, 6.875, 17.761], [3.385, 1.834, 23.734], [9.238, 4.839, 17.756], [6.136, 7.63, 15.516], [-0.149, 7.898, 19.038], [8.638, 2.986, 23.3], [-0.117, 0.4, 22.201], [5.139, 4.236, 21.715], [-0.113, 1.834, 23.729], [0.397, 8.314, 16.167], [-0.039, 5.594, 20.105], [5.162, 1.699, 17.914], [8.632, 8.229, 23.294], [7.341, 1.299, 17.713], [3.379, 9.519, 23.67], [6.883, 7.077, 23.722], [8.507, 9.799, 17.802], [0.856, 10.284, 17.678], [-0.234, 0.207, 20.092], [7.53, 2.932, 18.914], [6.883, 5.645, 22.196], [9.932, 10.198, 16.16], [9.284, 1.52, 16.972], [-0.059, 2.827, 19.144], [5.505, 6.968, 19.582], [7.349, 7.958, 19.29], [1.802, 7.274, 19.729], [3.38, 7.079, 23.722], [3.383, 4.274, 23.667], [8.94, 9.138, 19.636], [-0.18, 6.611, 17.258], [-0.121, 9.52, 23.666], [3.382, 5.648, 22.196], [-0.071, 3.322, 16.962], [6.622, 0.277, 19.571], [6.887, 1.832, 23.736], [3.384, 0.4, 22.208], [-0.115, 4.275, 23.663], [1.246, 1.149, 19.098], [5.137, 9.487, 21.717], [1.634, 6.767, 21.898], [5.138, 2.983, 23.302], [1.636, 1.515, 21.913], [6.317, 10.262, 16.667], [5.133, 6.761, 21.905], [5.092, 8.524, 18.3], [1.631, 9.49, 21.712], [8.636, 4.24, 21.712], [1.636, 2.986, 23.298], [5.136, 1.512, 21.92], [6.906, 8.444, 17.264], [9.592, 3.342, 15.127], [8.634, 1.515, 21.916], [6.885, 0.398, 22.209], [1.67, 2.269, 17.359], [2.722, 8.889, 19.168], [3.41, 0.091, 17.216], [1.632, 8.231, 23.291], [2.262, 1.453, 12.894], [4.632, -0.061, 18.872], [-0.118, 5.65, 22.19], [6.888, 4.273, 23.67], [8.627, 9.49, 21.715], [9.019, 4.178, 19.631], [3.524, 2.081, 16.544], [-0.116, 7.079, 23.718], [6.874, 5.493, 20.153], [2.271, 8.877, 17.008], [7.818, 7.427, 14.54], [4.008, 5.796, 15.923], [0.562, 4.835, 13.731], [3.183, 0.945, 19.937], [1.531, 9.482, 12.91], [2.629, 5.996, 13.93], [4.176, 1.154, 14.735], [6.383, 0.162, 14.284], [6.873, 8.433, 12.912], [8.473, 9.408, 14.965], [8.457, 5.593, 14.165], [3.872, 3.856, 17.28], [0.626, 0.566, 14.826], [8.496, 7.233, 16.566], [2.553, 7.816, 13.25], [0.59, 6.978, 12.359], [0.766, 5.096, 16.278], [5.211, 3.723, 19.26], [5.5, 5.955, 17.977], [7.733, 3.601, 14.517]]}, "run_times": ["melt and quench of 2 cells with the learned potential PET-MAD, 64 runs (166 atoms): 3,029 to 5,940 s each on 4 vCPUs (AMD EPYC, Intel Xeon).", "r²SCAN relaxation, 128 runs (166 atoms): 300 to 3,095 s each on 16 vCPUs (AMD EPYC, Intel Xeon).", "HSE06 single point, 4 runs (166 atoms): 790 to 1,558 s each on 16 vCPUs (AMD EPYC, Intel Xeon)."]}